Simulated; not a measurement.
{"formula": "CuMnCl5", "space_group": "C2/c", "property": "magnetic ground state among collinear orders", "method": {"name": "r²SCAN+U+rVV10 (U = 1.7 eV on Mn)", "program": "dft", "known_error": "On oxides and halides with a U in our tests, it told rightly whether a magnet has a net moment or is an antiferromagnet in 158 of 184, missed measured ordered moments by 0.3 μB on average, and gave an order to 10 of 11 that really have none. Its competing phases and elements may have used any of our builds. Put on one zero, their energies agreed within 0.13 meV per atom in nine of ten, but about one magnetic run in fifty ended in another state."}, "notes": ["The moments are spins alone, and a site's is that within a sphere whose radius is about 0.4 of its atom's shortest bond.", "A label such as Cl2 counts that element's sites, in the structure's order.", "r²SCAN binds monovalent Cu in halides too weakly against divalent Cu and the metal, by 0.3 to 0.5 eV for each Cu atom in our tests against measurement. So it makes the real CuCl, CuBr and CuI unstable, and halides with less Cu too stable."], "caution": "Some of these results are doubtful; see the notes after them.", "structure": {"cell": {"a": 6.576, "b": 11.561, "c": 8.899, "beta": 110.64}, "sites": [["Cu", "4e", 0, 0.2314, 0.25], ["Mn", "4c", 0.25, 0.25, 0], ["Cl", "4e", 0, 0.8342, 0.25], ["Cl", "8f", 0.0363, 0.3591, 0.4468], ["Cl", "8f", 0.1651, 0.1012, 0.1386]], "relaxed_in": "r²SCAN+U+rVV10 (U = 1.7 eV on Mn)", "starting_structure": "a calculated one from the Alexandria database"}, "values": {"magnetic_order": "ferrimagnetic", "kind_of_order_is_decided_in_this_method": false, "net_moment_μB_per_formula_unit": 3.0, "magnetisation_T": 0.22, "site_moments_μB": {"Cu": -0.57, "Mn": 3.82, "Cl2": -0.09, "Cl3": -0.14}, "list_of_orders": [{"order": "the ground state's order (spins opposed in all of the Cu–Mn pairs at 3.21 Å and all at 6.01 Å)", "energy_meV_per_magnetic_atom": -8.1}, {"order": "spins opposed in half of the Cu–Mn pairs at 3.21 Å and half at 6.01 Å", "energy_meV_per_magnetic_atom": -5.1}, {"order": "spins opposed in all of the Cu–Mn pairs at 3.21 Å and none at 6.01 Å", "energy_meV_per_magnetic_atom": -4.3}, {"order": "spins opposed in half of the Cu–Mn pairs at 3.21 Å and none at 6.01 Å", "energy_meV_per_magnetic_atom": -2.8}, {"order": "parallel spins", "energy_meV_per_magnetic_atom": 0}]}, "ground_state": {"method": "r²SCAN+U+rVV10", "program": "dft", "energy_above_hull_meV_per_atom": 58}, "notes_on_the_results": {"notes": ["By their coarse meshes of k-points, the list's energies can be several meV off.", "The magnetic order is undecided, since the lowest states are too close to rank with confidence. One of them has a net moment of 4.0 μB per formula unit, and the values are for another. Spins are opposed in all of the Cu–Mn pairs at 3.21 Å and in none of the Mn–Mn pairs at 4.51 Å.", "This is the lowest state found from 17 collinear starts. The list's distances and energies, per Cu or Mn atom, are from rougher runs with fewer k-points, on the structure relaxed from parallel spins. With the two compared states relaxed and with the full k-points, this state lies 8.4 meV per Cu or Mn atom below parallel spins. The list leaves out further states, from −2.0 up.", "The electrons with a U may settle in several states, and this is the lowest that a search found in this cell.", "The crystal has moments on Cu, which has no U, and in our tests on such compounds so narrow a gap in r²SCAN+U+rVV10 was typically a seventh of HSE06's."]}}